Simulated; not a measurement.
{"formula": "BaAgAsSe3", "space_group": "C2/m", "property": "band gap under pressure", "method": {"name": "r²SCAN+rVV10, from cells of slightly less and more volume with the shape and atoms relaxed, at 0 K", "program": "dft", "known_error": "In our tests of r²SCAN on nine mostly stiff crystals without moments, the gap's dE/d ln V was on average 1.0 eV from the measured one and its dE/dP 7 meV per GPa, though a soft crystal's error per GPa can be many times that."}, "notes": ["The remaining notes are on the crystal's structure and ground state.", "r²SCAN+rVV10 puts Cu's and Ag's filled d levels too high, so such a compound's gap is typically 0.6 to 1.1 eV too narrow, and can close."], "caution": "Some of these results are doubtful; see the notes after them.", "values": {"gap_slope_with_pressure_meV_per_GPa": -94.2, "gap_slope_with_log_volume_eV": 3.28, "least_direct_gap_slope_with_log_volume_eV": 3.2, "hydrostatic_bulk_modulus_GPa": 34.8}, "structure": {"cell": {"a": 10.785, "b": 7.603, "c": 8.887, "beta": 113.32}, "sites": [["Ag", "4g", 0, 0.1934, 0], ["Ba", "4i", 0.2078, 0, 0.6751], ["As", "4i", 0.4098, 0, 0.32], ["Se", "4i", 0.239, 0, 0.0578], ["Se", "8j", 0.0462, 0.2474, 0.3066]], "relaxed_in": "r²SCAN+rVV10", "starting_structure": "a calculated one from the Alexandria database"}, "ground_state": {"method": "r²SCAN+rVV10", "program": "dft", "energy_above_hull_meV_per_atom": 78, "band_gap_eV": 0.85, "magnetic_order": "none"}, "notes_on_the_results": {"notes": ["With 2% less and more volume (steps of 0.02 in ln V), and the shape and atoms relaxed, the pressure changes by +0.73 and −0.66 GPa, which is a bulk modulus of 34.8 GPa. Each 1% of volume changes a by 0.32%, b by 0.46% and c by 0.26%, and the angles too.", "The r²SCAN+rVV10 gap changes by −65 meV when squeezed and by +66 meV when stretched, so dE/d ln V is 3.28 eV and dE/dP is −94.2 meV per GPa.", "The least direct gap changes by −63 meV when squeezed and by +65 meV when stretched, so its dE/d ln V is 3.20 eV and its dE/dP is −91.9 meV per GPa.", "Its elastic constants didn't settle whether the structure is mechanically stable, and these results are for it with its symmetry kept."]}, "run_times": {"this_property": ["r²SCAN+rVV10 relaxation in a fixed cell, 9 runs (12 atoms, 147 k-points): from 13 s (4 steps) to 43 s (6 steps) on 16 vCPUs, summing to 4.5 min.", "r²SCAN+rVV10 single point with band energies, 3 runs (12 atoms, 75 k-points): from 11 s (bands at 44 k-points) to 14 s (bands at 53 k-points) on 16 vCPUs, summing to 38 s.", "Together these used 82 vCPU-minutes."]}}